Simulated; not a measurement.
{"title": "The binding of Mn–P pairs in Cu", "host": {"structure": "face-centred cubic", "space_group": "Fm-3m (225)", "sites_in_the_supercell": 108, "its_shortest_side_Å": 10.7}, "method": "Plane-wave PAW DFT in VASP 6.6.1, at 0 K and with no zero-point energy, in one periodic supercell of the ideal crystal. The learned potential PET-MAD proposed starts, and r²SCAN relaxed them. PBEsol and RPBE are single points on those structures, scaled to each one's own volume, and might themselves prefer others. All three share r²SCAN's corrections for a denser k-mesh and for elastic images. Relaxations were at a fixed lattice, at 420 eV on a 2×2×2 shifted mesh. The pairs' began shaken, and any symmetry that they nearly ended with was then made exact. The guests' values are from final single points at 500 eV, on a 4×4×4 shifted mesh, with Gaussian smearing of 0.2 eV extrapolated to none. The denser mesh is 6×6×6 shifted, with r²SCAN's density held, so VASP warns of its stress and forces, which aren't used. The potential relaxed 16 placings of the pair, and r²SCAN 3 of those: the nearest few, and the potential's lowest. So a lower form, or a bound one further apart, can have been missed. Sites are compared without the correction for images, with a replaced atom going to the bulk. Alone, Mn was relaxed with spin. The pairs were relaxed with spin, from one set of starting moments. A run with spin began with a few cycles of PBEsol+U, which aren't meant to converge, so that its moments started full. No value has a U.", "definitions": "A binding energy is the total energy of the two lone guests' cells, less that of the pair's cell and the perfect one, so it's positive where they attract. It's corrected for each cell's elastic energy with its periodic images, by point dipoles in an anisotropic continuum, from r²SCAN's stresses and stiffness in all three methods. Each guest is on the site that r²SCAN found lowest for it alone, of those listed as tried, and may shift in a pair. Only the lowest place of each sort is given, and another, such as a second kind of void, can lie within 0.03 eV. The host lacks only the atoms that the guests replace. No further vacancy, antisite or third guest takes part, and nothing precipitates, though any of those may lie far lower. Spins are collinear, with no spin–orbit coupling. A relaxation volume is that by which the free crystal would swell, and a moment is that in the atom's own sphere. A guest's neighbours are the host's atoms up to 0.35 Å beyond its nearest. A lone guest's offset of under 0.1 Å from its site may only be left from a shaken start.", "lab_check": "Pairs of two substitutional guests narrowly missed one of our marks against measurements. For five first-neighbour pairs of In in Cu and Ag, measured by perturbed angular correlation (tabulated by Baumvol et al., Phys. Rev. B 22, 5115), r²SCAN's mean error is 0.032 eV, or 29% of their mean binding, where the mark was 30%. But its mean error in their differences is 78% of the mean difference, where the mark was 70%. The sign is right in those five, and in five of six others of In in Ag (measured by Sternik and Królas). The sixth, In–Mn, attracts in the lab, while r²SCAN finds next to no binding. No other host, and no non-metal guest, was checked.", "known_errors": "The cell's size is probably the largest error. Going from 108 to 256 atoms moved r²SCAN's binding energy of the closest pair by 0.004 eV (2%) for Al–Al in Cu and 0.005 (10%) for Cu–Cu in Al, but by 0.08 (48%) for Ti–O in Al, whose greatest fell by 0.06 (60%). So one of under about 0.1 eV may be the cell's, even where the methods agree. Relaxing at the coarser settings can leave 0.02 eV, which is 20% of a weak binding of 0.1 eV. In five cases, denser meshes moved r²SCAN's by up to 0.024 eV (at most 14% of a case's largest), and the other two methods', with the shared correction, by up to 0.04 (at most 42%). In two, a higher cutoff with harder datasets moved them by up to 0.008 eV (5%). Those tests moved a lone guest's relaxation volume by up to 1.3 Å³ (20%). A harder search with the same potential, from another seed, found no lower pair in 6 of 6 cases. All these tests were in Al or Cu, but for one of the self-consistent mesh in Mo. Halving the smearing moves a binding energy by 0.005 eV on average (5% of a weak one), and by up to 0.025. No second code has repeated these values.", "host's_volume_per_atom_Å³": {"r²SCAN": 11.39, "PBEsol": 11.31, "RPBE": 12.41}, "lone_guests_in_r²SCAN": {"Mn": {"site": "in place of Cu", "neighbours_Å": "12 Cu at 2.56", "off_its_site_Å": 0.0, "Bader_charge": 0.72, "moment_μB": 3.93, "relaxation_volume_Å³": 3.6, "principal_elastic_dipoles_eV": [3.7, 3.7, 3.7]}, "P": {"site": "in place of Cu", "other_sites_tried_eV_above_it": {"between the sites": 2.35}, "neighbours_Å": "12 Cu at 2.53", "off_its_site_Å": 0.0, "Bader_charge": -0.57, "relaxation_volume_Å³": 1.1, "principal_elastic_dipoles_eV": [1.2, 1.2, 1.2]}}, "pairs": [{"distance_Å": 2.56, "binding_energy_eV": {"r²SCAN": 0.073, "PBEsol": 0.115, "RPBE": 0.104}, "of_which_the_corrections_eV": {"for_images": 0.002, "to_the_densest_mesh": 0.003}, "r²SCAN": {"their_sites'_distance_Å": 2.53, "shared_neighbours": 4, "change_in_relaxation_volume_Å³": -0.1, "host's_largest_move_Å": 0.05, "Mn": {"neighbours_Å": "4 Cu at 2.56, 7 Cu at 2.57", "off_its_site_Å": 0.02, "Bader_charge": 0.74, "moment_μB": 3.86}, "P": {"neighbours_Å": "1 Cu at 2.47, 4 Cu at 2.51, 2 Cu at 2.52, 4 Cu at 2.59", "off_its_site_Å": 0.05, "Bader_charge": -0.64, "moment_μB": -0.01}}}, {"distance_Å": 3.59, "binding_energy_eV": {"r²SCAN": -0.034, "PBEsol": -0.031, "RPBE": -0.017}, "of_which_the_corrections_eV": {"for_images": 0.002, "to_the_densest_mesh": 0.008}, "r²SCAN": {"their_sites'_distance_Å": 3.57, "shared_neighbours": 4, "change_in_relaxation_volume_Å³": 0.0, "host's_largest_move_Å": 0.04, "Mn": {"neighbours_Å": "4 Cu at 2.55, 4 Cu at 2.56, 4 Cu at 2.58", "off_its_site_Å": 0.03, "Bader_charge": 0.72, "moment_μB": 3.94}, "P": {"neighbours_Å": "4 Cu at 2.52, 4 Cu at 2.53, 4 Cu at 2.54", "off_its_site_Å": 0.0, "Bader_charge": -0.57, "moment_μB": 0.01}}}, {"distance_Å": 4.41, "binding_energy_eV": {"r²SCAN": 0.003, "PBEsol": 0.016, "RPBE": 0.017}, "of_which_the_corrections_eV": {"for_images": 0.002, "to_the_densest_mesh": 0.003}, "r²SCAN": {"their_sites'_distance_Å": 4.37, "shared_neighbours": 2, "change_in_relaxation_volume_Å³": -0.1, "host's_largest_move_Å": 0.04, "Mn": {"neighbours_Å": "5 Cu at 2.55, 4 Cu at 2.56, 3 Cu at 2.57", "off_its_site_Å": 0.01, "Bader_charge": 0.72, "moment_μB": 3.92}, "P": {"neighbours_Å": "7 Cu at 2.52, 5 Cu at 2.54", "off_its_site_Å": 0.02, "Bader_charge": -0.57, "moment_μB": 0.0}}}], "greatest_binding_energy_of_these_eV": {"r²SCAN": 0.073, "PBEsol": 0.115, "RPBE": 0.104}, "the_methods'_agreement": {"the_closest_form": "attracts in r²SCAN, PBEsol and RPBE", "each_method's_lowest_form": "attracts in r²SCAN, PBEsol and RPBE", "methods_that_prefer_another_form_than_r²SCAN's_by_over_0.02_eV": "none"}, "pairing_constant": {"about": "The number of pairs over the product of the lone guests' numbers, all three counted per host atom, in a dilute solution at equilibrium. It's summed over the listed forms that bind, each by its number of orientations, and has no vibrational or magnetic entropy, so it's good only to an order of magnitude at best. It's less sure where a lone guest rattles on its site, as F does in Cu, whose 24 orientations could as well count as one. The guests may not move fast enough to reach it.", "log10_at_100_°C": {"r²SCAN": 2.2, "PBEsol": 2.7, "RPBE": 2.5}, "log10_at_400_°C": {"r²SCAN": 1.8, "PBEsol": 2.1, "RPBE": 2.0}}, "atoms_near_r²SCAN's_lowest_pair_Å": "Mn 0.00 0.00 0.00; P 1.81 -1.81 0.00; Cu 3.56 -3.56 0.00; Cu 1.77 -3.56 1.80; Cu 1.77 -3.56 -1.80; Cu 3.56 -1.77 1.80; Cu 3.56 -1.77 -1.80; Cu 3.54 0.01 0.00; Cu -0.01 -3.54 0.00; Cu 1.79 0.03 1.83; Cu 1.79 0.03 -1.83; Cu -0.03 -1.79 1.83; Cu -0.03 -1.79 -1.83; Cu -1.82 0.02 1.81; Cu -0.02 1.82 1.81; Cu -1.82 0.02 -1.81; Cu -0.02 1.82 -1.81; Cu 1.79 1.84 0.00; Cu -1.84 -1.79 0.00; Cu -1.82 1.82 0.00", "run_times": ["a reference's energy against its size, by r²SCAN in VASP (1 atoms): 138 s on 32 vCPUs (AMD EPYC).", "a reference's energy against its size, by PBEsol in VASP (1 atoms): 50 s on 32 vCPUs (AMD EPYC).", "a reference's energy against its size, by RPBE in VASP (1 atoms): 55 s on 32 vCPUs (AMD EPYC).", "a relaxation by r²SCAN at the quick settings, in VASP, 12 runs (108 to 109 atoms): 539 to 5,994 s each on 32 vCPUs (AMD EPYC, Intel Xeon).", "the strained host, for its stiffness, by r²SCAN in VASP, 6 runs (1 atoms): 391 to 592 s each on 32 vCPUs (AMD EPYC).", "tests of the perfect cell for a distortion and a moment, by r²SCAN in VASP (108 atoms): 4,659 s on 32 vCPUs (AMD EPYC).", "a single point by r²SCAN at the final settings, and on a denser mesh with its density held, in VASP, 8 runs (108 to 109 atoms): 1,331 to 19,953 s each on 32 vCPUs (AMD EPYC, Intel Xeon).", "a search with the learned potential PET-MAD, 5 runs: 32 to 179 s each on 8 vCPUs (AMD EPYC, Intel Xeon).", "a single point by PBEsol at the final settings, in VASP, 6 runs (108 atoms): 366 to 10,077 s each on 32 vCPUs (AMD EPYC, Intel Xeon).", "a single point by RPBE at the final settings, in VASP, 6 runs (108 atoms): 449 to 9,292 s each on 32 vCPUs (AMD EPYC, Intel Xeon)."]}